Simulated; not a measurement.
{"formula": "BaRhPdSn2", "space_group": "I-4m2", "property": "Mössbauer parameters", "of": {"nucleus": "119Sn"}, "method": {"name": "r²SCAN", "program": "dft", "known_error": "In our tests its isomer shifts missed 27 measured ones by 0.12 mm/s on average, and its splittings were typically a quarter off, and too large for tin(II)."}, "notes": ["The parameters are for atoms at rest. Velocities are for the γ ray of 23.87 keV. The splitting has the sign of eQVzz, for the excited level's tabulated quadrupole moment Q of −132 mb (Stone, IAEA, INDC(NDS)-0833, 2021).", "The isomer shift is against CaSnO₃ or SnO₂, from the density at the nucleus by a straight line that is fitted to the measured shifts of 27 sites. How well it ranks similar crystals hasn't been tested.", "Spin–orbit coupling is left out, which can move the gradients at and beside Sn. In our tests it moved some heavy elements' by next to nothing, and Bi's in Bi₂Se₃ by over half."], "structure": {"cell": {"a": 4.687, "c": 11.39}, "sites": [["Ba", "2a", 0, 0, 0], ["Rh", "2c", 0, 0.5, 0.25], ["Pd", "2d", 0, 0.5, 0.75], ["Sn", "4e", 0, 0, 0.3564]], "relaxed_in": "r²SCAN", "starting_structure": "a calculated one from the Alexandria database"}, "values": {"sites": {"Sn": {"isomer_shift_mm_per_s": 1.9, "quadrupole_splitting_mm_per_s": -1.01, "Vzz_1e21_V_per_m2": 11.4, "asymmetry": 0.64, "Vzz_axis": "along c"}}}, "ground_state": {"method": "r²SCAN", "program": "dft", "energy_above_hull_meV_per_atom": 42, "magnetic_order": "none"}, "notes_on_the_results": {"notes": ["By Löwdin's projections, Sn's valence shell holds 1.40 s and 2.73 p electrons, of which the p orbital along the axis of Vzz holds 0.84 electrons, and the two across it 0.94 each on average. These counts move charge from anions to cations, so they compare only between sites with like neighbours, and to about 0.03 electron. In our tests an imbalance of under 0.2 electron followed the gradient poorly. In a few test crystals an s electron was worth about +3.6 mm/s of shift, and a p electron −0.4."]}, "run_times": {"this_property": ["r²SCAN single point with electric field gradients, 2 runs (5 atoms): 53 s (1,600 k-points) and 86 s (3,200 k-points) on 4 vCPUs (Intel Xeon).", "r²SCAN single point (5 atoms, 864 k-points): 45 s on 4 vCPUs (Intel Xeon).", "Together these used 12 vCPU-minutes."]}}